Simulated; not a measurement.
{"formula": "CuGePS", "space_group": "R3m", "property": "shifts of the vibrations at Γ with pressure", "method": {"name": "harmonic modes at Γ, from force constants by perturbation theory in r²SCAN, in cells with 2% less and more volume, with the shape and atoms relaxed", "program": "The DFT code, with our own scripts for the modes and their slopes", "known_error": "In our only test on a metal, Sb, the slope was nearly twice the measured one, while in 14 insulators without moments, half of 62 measured slopes, all under 10 cm⁻¹ per GPa, were met within 0.4."}, "notes": ["A Grüneisen parameter is −d ln ν/d ln V, and a slope is that times the frequency over the bulk modulus, both at zero pressure and 0 K.", "In our tests, two codes' Grüneisen parameters differed by up to 0.15 for lines above 170 cm⁻¹, and mostly by up to 0.4 for those from 90 to 150, and none under 90 was compared. For a line near 90 cm⁻¹ that pressure softens fast, they were −5.9 and −4.4.", "In our tests on 20 non-magnetic metals in r²SCAN, 1.5 times the k-points along each axis changed the highest line's Grüneisen parameter by 3% or less in 18, and by 10 and 14% in the other two.", "The k-points can move a metal's low modes far: in our tests a denser mesh raised one by half in one metal, and made a large imaginary one real in another.", "The remaining notes are on the crystal's structure and ground state.", "r²SCAN puts Cu's and Ag's filled d levels too high, so such a compound's gap is typically 0.6 to 1.1 eV too narrow, and can close."], "caution": "Some of these results are doubtful; see the notes after them.", "structure": {"cell": {"a": 3.747, "c": 18.463}, "sites": [["Cu", "3a", 0, 0, 0], ["Ge", "3a", 0, 0, 0.4928], ["P", "3a", 0, 0, 0.8798], ["S", "3a", 0, 0, 0.3731]], "relaxed_in": "r²SCAN", "starting_structure": "a calculated one, made by putting other elements into a structure from the Materials Project or the Crystallography Open Database and relaxing it with the learned potential PET-OMat"}, "values": {"highest_mode_slope_cm-1_per_GPa": 5.1, "highest_mode_gruneisen_parameter": 1.08, "least_gruneisen_parameter_of_modes_from_50_cm-1": -0.8, "modes": [{"frequency_cm-1": 76, "symmetry": "E", "allowed_in": "Raman and infrared", "gruneisen_parameter": -0.8, "slope_cm-1_per_GPa": -0.8, "kinetic_energy_and_motion": "Cu 40%, Ge 35%"}, {"frequency_cm-1": 184, "symmetry": "A1", "allowed_in": "Raman and infrared", "gruneisen_parameter": 1.52, "slope_cm-1_per_GPa": 3.2, "kinetic_energy_and_motion": "Cu 65%, Ge 25%"}, {"frequency_cm-1": 254, "symmetry": "E", "allowed_in": "Raman and infrared", "gruneisen_parameter": 2.53, "slope_cm-1_per_GPa": 7.4, "kinetic_energy_and_motion": "S 72%, Cu 28%"}, {"frequency_cm-1": 353, "symmetry": "E", "allowed_in": "Raman and infrared", "gruneisen_parameter": 1.26, "slope_cm-1_per_GPa": 5.2, "kinetic_energy_and_motion": "P 71%, Ge 29%"}, {"frequency_cm-1": 375, "symmetry": "A1", "allowed_in": "Raman and infrared", "gruneisen_parameter": 1.33, "slope_cm-1_per_GPa": 5.8, "kinetic_energy_and_motion": "S 56%, P 38%; stretches Ge–S and Cu–P"}, {"frequency_cm-1": 409, "symmetry": "A1", "allowed_in": "Raman and infrared", "gruneisen_parameter": 1.08, "slope_cm-1_per_GPa": 5.1, "kinetic_energy_and_motion": "P 46%, Ge 35%, S 17%"}], "bulk_modulus_GPa": 86, "percent_change_of_axes_for_1_percent_of_volume": {"a": 0.36, "c": 0.29}}, "ground_state": {"method": "r²SCAN", "program": "dft", "energy_above_hull_meV_per_atom": 0, "magnetic_order": "none"}, "notes_on_the_results": {"notes": ["If it's really a metal, free electrons largely hide the infrared lines.", "A separate calculation of its harmonic spectrum, by frozen waves, found no imaginary mode at its own wavevectors."]}, "run_times": {"this_property": ["r²SCAN relaxation in a fixed cell, 5 runs (4 atoms, 2,916 k-points): from 9 s (1 step) to 21 s (5 steps) on 16 vCPUs (AMD EPYC), summing to 70 s.", "r²SCAN DFPT Γ-point phonons with their ground state, 3 runs (4 atoms, 2,916 k-points): 4.7 to 4.9 min each on 16 vCPUs (AMD EPYC), summing to 14 min.", "Together these used 4.1 vCPU-hours."]}}